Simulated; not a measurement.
{"formula": "RaPbF4", "space_group": "P4/nmm", "property": "one free layer's structure and bands, and the energy to peel it off the crystal", "method": {"name": "r²SCAN+rVV10, with HSE06 for the gap that is marked so", "program": "dft", "known_error": "In our tests its exfoliation energies lay within the wide scatter of measurements for three crystals and 35% under the one measurement for a fourth, the gaps of 11 monolayers were on average a fifth narrower than tunnelling spectra give on a substrate (which itself narrows them), and the ionisation energies of three dichalcogenides were within 0.15 eV of the usual values on a substrate, so that with the narrow gaps their affinities came out 0.4 to 0.6 eV too large, while wide-gap BN's ionisation energy was 1.5 eV too small. Those tests were all without HSE06."}, "notes": ["The layer's other figures leave out spin–orbit coupling.", "The shortest contact between the crystal's layers is F–F.", "The layer was relaxed with about 14 Å of vacuum between its images, keeping its symmetry, and wasn't tested for distortions or unstable vibrations. Its cell is converged to about 0.3% by its stress, with any steps made between relaxations in fixed cells.", "The space group and the ground state are the bulk crystal's, as are the sizes of the errors in the later notes, though their warnings about the method hold for the layer too.", "The remaining notes are on the crystal's structure and ground state.", "Nearly all the compounds of Ra from which the hull is built are copies of like elements' compounds, so a missing competing phase is likelier than usual.", "Without spin–orbit coupling, the gap in r²SCAN+rVV10 of a halide of Tl or Pb is typically about 10% too narrow.", "With spin–orbit coupling a gap in r²SCAN+rVV10 is usually too narrow, so it needn't be nearer the real one than the gap without."], "caution": "Some of these results are doubtful; see the notes after them.", "structure": {"free_layer": {"layer_group_in_its_standard_setting": "p4/nmm", "cell": {"a": 4.506, "b": 4.506, "gamma": 90.0}, "columns": ["element", "x", "y", "height_Å"], "atoms": [["Ra", 0.5, 0.5, -1.475], ["Ra", 0.0, 0.0, 1.475], ["Pb", 0.0, 0.0, -4.141], ["Pb", 0.5, 0.5, 4.141], ["F", 0.0, 0.5, -3.506], ["F", 0.5, 0.0, -3.506], ["F", 0.0, 0.0, -1.98], ["F", 0.0, 0.5, 0.0], ["F", 0.5, 0.0, 0.0], ["F", 0.5, 0.5, 1.98], ["F", 0.0, 0.5, 3.506], ["F", 0.5, 0.0, 3.506]], "relaxed_in": "r²SCAN+rVV10"}, "bulk_crystal": {"origin_choice": 2, "cell": {"a": 4.552, "c": 10.254}, "sites": [["Ra", "2c", 0.25, 0.25, 0.1398], ["Pb", "2c", 0.25, 0.25, 0.6037], ["F", "2a", 0.75, 0.25, 0], ["F", "2c", 0.25, 0.25, 0.8148], ["F", "4f", 0.75, 0.25, 0.3363]], "relaxed_in": "r²SCAN+rVV10", "starting_structure": "a guess, made by putting other elements into another crystal's structure, with its cell estimated from like compounds, by learned potentials and a fit to DFT's volumes"}}, "values": {"exfoliation_energy_meV_per_Å2": 21.0, "exfoliation_energy_meV_per_atom": 36, "layer_band_gap_eV": 5.18, "layer_gap_is_direct": false, "layer_least_direct_gap_eV": 5.68, "layer_valence_top_at": "M", "layer_conduction_bottom_at": "Γ", "layer_band_gap_hse06_eV": 5.37, "layer_band_gap_with_spin_orbit_eV": 5.1, "layer_ionisation_energy_eV": 5.91, "layer_electron_affinity_eV": 0.73, "layer_magnetic_order": "none", "layer_thickness_between_outermost_nuclei_Å": 8.28, "layer_strain_when_freed_percent": -1.0, "layer_spacing_in_the_crystal_Å": 10.25, "shortest_contact_between_layers_Å": 3.36}, "ground_state": {"method": "r²SCAN+rVV10", "program": "dft", "energy_above_hull_meV_per_atom": 6, "magnetic_order": "none"}, "notes_on_the_results": {"notes": ["Where the edges lie is less sure than the gap, since other valleys may come close.", "In HSE06, by the DFT code, at the same positions and without spin–orbit coupling, the layer's gap is 5.37 eV, indirect by 0.77 eV. The crystal's gap in HSE06 is 5.26 eV.", "In the DFT code's r²SCAN+rVV10, the layer's gap is 5.10 eV with spin–orbit coupling and 5.18 eV without.", "The lowest empty level lies so near the vacuum's that it may be a diffuse state, which spreads out from the layer's faces. Its depth, and so the gap and the affinity, can depend much on the functional."]}, "run_times": {"this_property": ["r²SCAN+rVV10 single point, 5 runs (12 atoms): from 27 s to 40 s (both of those: 75 k-points) on 4 vCPUs (Intel Xeon), summing to 2.8 min.", "r²SCAN+rVV10 relaxation in a fixed cell, 3 runs (12 atoms, 25 k-points, cell with vacuum): from 2.0 min to 2.3 min (both of those: 5 steps) on 4 vCPUs (Intel Xeon), summing to 6.6 min.", "r²SCAN+rVV10 single point with band energies, 2 runs (12 atoms, 25 k-points, bands at 39 k-points, cell with vacuum): 9 to 23 s each on 16 vCPUs.", "r²SCAN+rVV10 single point with band energies, 4 runs (12 atoms, 25 k-points, cell with vacuum): from 14 s (bands at 5 k-points) to 59 s (bands at 23 k-points) on 4 vCPUs, summing to 2.5 min.", "HSE06 single point with band energies (12 atoms, 16 k-points, bands at 2 k-points, cell with vacuum): 9 s on 16 vCPUs (AMD EPYC).", "HSE06 single point (12 atoms, 32 k-points): 19 s on 16 vCPUs (Intel Xeon).", "r²SCAN+rVV10+SOC single point with band energies (12 atoms, 25 k-points, bands at 11 k-points, cell with vacuum): 64 s on 16 vCPUs (Intel Xeon).", "Together these used 81 vCPU-minutes."]}}